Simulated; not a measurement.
{"formula": "Sc6Bi2As", "space_group": "P-62m", "property": "plasma frequency and Fermi velocity", "method": {"name": "r²SCAN", "program": "The DFT code and BoltzTraP2 26.3.1", "known_error": "In our tests on 28 metals, its plasma frequencies missed the measured ones by 13% in the median and were mostly too high, most of all in the magnets Fe and FeSn, at 1.7 and 2.6 times the measured."}, "notes": ["BoltzTraP2 interpolated the bands from 617 irreducible k-points. The sums over the Fermi surface are at 300 K, without spin–orbit coupling. The plasma frequency is Drude's, unscreened. All electrons are taken to have one mean free path λ, which isn't calculated. Correlations that make electrons heavier are left out.", "These are the figures of the magnetic order that is given, and can change much with that order."], "caution": "The crystal's structure or ground state is in some doubt; see the notes after the results.", "structure": {"cell": {"a": 7.714, "c": 4}, "sites": [["Sc", "3f", 0.2425, 0, 0], ["Sc", "3g", 0.6107, 0, 0.5], ["Bi", "2c", "1/3", "2/3", 0], ["As", "1b", 0, 0, 0.5]], "relaxed_in": "r²SCAN", "starting_structure": "a calculated one from the Alexandria database"}, "values": {"plasma_frequency_eV": 1.3, "rms_fermi_velocity_1e5_m_per_s": 1.74, "resistivity_times_mean_free_path_1e-16_ohm_m2": 53.5, "lowest_plasma_frequency_eV": 1.24, "highest_plasma_frequency_eV": 1.42, "resistivity_times_mean_free_path_along_best_axis_1e-16_ohm_m2": 48.3, "resistivity_times_mean_free_path_along_worst_axis_1e-16_ohm_m2": 56.6}, "ground_state": {"method": "r²SCAN", "program": "dft", "energy_above_hull_meV_per_atom": 20, "magnetic_order": "antiferromagnetic"}, "notes_on_the_results": {"notes": ["The plasma frequency is 1.24 eV in the ab plane and 1.42 along c, with a root mean square of 1.30. On their own k-mesh, these sums have 0.49 states per eV and atom at the Fermi level.", "The resistivity times λ is 56.6 × 10⁻¹⁶ Ω m² in the ab plane and 48.3 along c, with a harmonic mean of 53.5.", "The remaining notes are on the crystal's structure and ground state.", "DFT often gives a metal weak moments that the real one lacks, so this one's may not be real."]}, "run_times": {"this_property": ["r²SCAN single point with band energies, 7 runs (18 atoms, 7×7×7 k-mesh, spin-polarised): from 1.7 min (bands at 39 k-points) to 6.1 min (bands at 320 k-points) on 16 vCPUs, summing to 24 min.", "BoltzTraP2, band interpolation and Boltzmann transport, 4 runs (18 atoms): from 5 s (24 bands, 98 irreducible k-points) to 8 s (24 bands, 617 irreducible k-points) on 4 vCPUs (AMD EPYC), summing to 25 s.", "Together these used 6.6 vCPU-hours."]}}